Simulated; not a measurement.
{"formula": "Ba3Ag2In4", "space_group": "C2/m", "property": "electric field gradients and quadrupole couplings", "method": {"name": "r²SCAN", "program": "dft", "known_error": "In our tests on 74 crystals, 83 quadrupole couplings of various elements lay typically 10% from the measured ones, and within 25% four times in five, though small ones can be far off."}, "notes": ["The gradients are for atoms at rest. Vzz is the tensor's principal value of largest size. A coupling is the size of eQVzz/h, for the isotope's tabulated quadrupole moment Q (Stone, IAEA, INDC(NDS)-0833, 2021). A site's number counts its element's sites in the structure's order.", "Spin–orbit coupling is left out, which can move the gradients at and beside In. In our tests it moved some heavy elements' by next to nothing, and Bi's in Bi₂Se₃ by over half."], "caution": "Some of these results are doubtful; see the notes after them.", "structure": {"cell": {"a": 11.621, "b": 5.145, "c": 9.983, "beta": 102.14}, "sites": [["Ba", "2a", 0, 0, 0], ["Ba", "4i", 0.3852, 0, 0.3041], ["Ag", "4i", 0.3171, 0, 0.6608], ["In", "4i", 0.115, 0, 0.4267], ["In", "4i", 0.2833, 0, 0.9284]], "relaxed_in": "r²SCAN", "starting_structure": "a calculated one from the Alexandria database"}, "values": {"sites": {"Ba1": {"Vzz_1e21_V_per_m2": 8.11, "asymmetry": 0.26, "isotope": "137Ba", "quadrupole_coupling_size_MHz": 46.3, "highest_NQR_line_MHz": 23.4}, "Ba2": {"Vzz_1e21_V_per_m2": 3.1, "asymmetry": 0.55, "isotope": "137Ba", "quadrupole_coupling_size_MHz": 17.7, "highest_NQR_line_MHz": 9.28}, "Ag": {"Vzz_1e21_V_per_m2": 8.63, "asymmetry": 0.15}, "In1": {"Vzz_1e21_V_per_m2": -7.46, "asymmetry": 0.95, "Vzz_axis": "along b", "isotope": "115In", "quadrupole_coupling_size_MHz": 139, "highest_NQR_line_MHz": 21.4}, "In2": {"Vzz_1e21_V_per_m2": -6.63, "asymmetry": 0.29, "Vzz_axis": "at 22° to its shortest bond (to Ag)", "isotope": "115In", "quadrupole_coupling_size_MHz": 124, "highest_NQR_line_MHz": 20.5}}}, "ground_state": {"method": "r²SCAN", "program": "dft", "energy_above_hull_meV_per_atom": 88, "magnetic_order": "none"}, "notes_on_the_results": {"notes": ["By Löwdin's projections, In1's p orbital along the axis of Vzz holds 0.81 electrons, and the two across it 0.70 each on average; In2's p orbital along the axis of Vzz holds 0.82 electrons, and the two across it 0.71 each on average. These counts move charge from anions to cations, so they compare only between sites with like neighbours, and to about 0.03 electron. In our tests an imbalance of under 0.2 electron followed the gradient poorly.", "At Ba1, Ba2 and Ag, a coarser mesh of k-points may change the gradient by up to a quarter, or by 0.04 × 10²¹ V/m² where it is small.", "Where the asymmetry is near 1, Vzz's sign and axis say little.", "The remaining notes are on the crystal's structure and ground state.", "Another structure of this formula, one from Alexandria in space group C2/m too but with its atoms arranged differently, lies 47 meV per atom below the crystal."]}, "run_times": {"this_property": ["r²SCAN single point with electric field gradients, 2 runs (9 atoms): 22 s (675 k-points) and 65 s (1,512 k-points) on 16 vCPUs (Intel Xeon).", "r²SCAN single point (9 atoms, 300 k-points): 28 s on 16 vCPUs (Intel Xeon).", "Together these used 31 vCPU-minutes."]}}